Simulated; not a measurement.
{"formula": "CsZn2MnI8", "space_group": "R-3", "property": "relaxed structure and formation energy", "method": {"name": "r²SCAN+U+rVV10 (U = 1.7 eV on Mn)", "program": "dft", "known_error": "On oxides and halides with a U in our tests, it missed measured formation enthalpies by 0.03 eV per atom and volumes by 2% on average. Its competing phases and elements may have used any of our builds. Put on one zero, their energies agreed within 0.13 meV per atom in nine of ten, but about one magnetic run in fifty ended in another state."}, "notes": ["A learned potential took the relaxation's first steps, and DFT finished it. No distortion of lower symmetry was looked for, except any that an order of spins or orbitals brings, so the crystal may be unstable against one.", "The values with spin–orbit coupling rest on a further run, with no atom moved and the spins started along c. All the others leave it out.", "The hull is built from a list of measured and predicted phases of these elements, in the same method. Most of those were relaxed by a learned potential and then loosely by DFT, which in a few left the potential's cell as it was.", "The energies of the metals with a U, and of O₂, F₂ and Cl₂, each have a shift that is fitted to measured formation enthalpies.", "The states at the Fermi level are averaged over about 0.1 eV.", "A label such as I1 counts that element's sites, in the structure's order.", "The formation energy is relative to bcc Cs, hcp Zn, Mn's fitted energy and solid I₂.", "Our list of phases has no other structure of this formula, so none was compared.", "r²SCAN+U+rVV10 can choose the wrong magnetic order, or give one to a crystal that really has none."], "caution": "Some of these results are doubtful; see the notes after them.", "values": {"formation_energy_eV_per_atom": -0.792, "energy_above_hull_meV_per_atom": 72, "band_gap_eV": 0.0, "states_at_fermi_level_per_eV_per_atom": 0.82, "unenhanced_sommerfeld_coefficient_mJ_per_K2_per_mol_of_atoms": 1.92, "density_g_per_cm3": 4.96, "volume_Å3_per_atom": 37.23, "magnetic_order": "ferromagnetic", "kind_of_order_is_decided_in_this_method": true, "net_moment_μB_per_formula_unit": 4.04, "formation_energy_with_spin_orbit_eV_per_atom": -0.792, "band_gap_with_spin_orbit_eV": 0.0, "states_at_fermi_level_with_spin_orbit_per_eV_per_atom": 0.86, "dimensions_of_bonding": 3, "is_polar": false, "nearest_neighbours_Å": {"Zn–I": 2.58, "Mn–I": 2.89, "Cs–I": 4.1}, "neighbours": {"Cs": "12 I (6 at 4.10 and 6 at 4.11 Å) [CsI₁₂ cuboctahedron]", "Zn": "4 I (1 at 2.58 and 3 at 2.62 Å) [ZnI₄ tetrahedron]", "Mn": "6 I at 2.89 Å [MnI₆ octahedron]", "I1": "1 Zn at 2.58 Å and 3 Cs at 4.10 Å", "I2": "1 Zn at 2.62 Å, 1 Mn at 2.89 Å (Zn–I–Mn 121°) and 1 Cs at 4.11 Å"}, "lowest_mixture_of_other_formulas": [{"formula": "ZnI2", "space_group": "I4_1/acd", "share_of_atoms": 0.375, "formation_energy_eV_per_atom": -0.673, "structure_is_from": "the Materials Project"}, {"formula": "MnI2", "space_group": "P-3m1", "share_of_atoms": 0.25, "formation_energy_eV_per_atom": -0.848, "structure_is_from": "the Materials Project"}, {"formula": "CsZnI3", "space_group": "Cmc2_1", "share_of_atoms": 0.208, "formation_energy_eV_per_atom": -1.153, "structure_is_from": "Alexandria"}, {"formula": "CsI3", "space_group": "Pnma", "share_of_atoms": 0.167, "formation_energy_eV_per_atom": -0.954, "structure_is_from": "the Materials Project"}], "energy_above_that_mixture_meV_per_atom": 72}, "structure": {"cell": {"a": 7.102, "c": 30.683}, "sites": [["Cs", "3a", 0, 0, 0], ["Zn", "6c", 0, 0, 0.2476], ["Mn", "3b", 0, 0, 0.5], ["I", "6c", 0, 0, 0.3318], ["I", "18f", -0.0054, 0.3482, 0.2218]], "relaxed_in": "r²SCAN+U+rVV10 (U = 1.7 eV on Mn)", "before_relaxation": {"source": "a calculated one from the Alexandria database", "space_group": "R-3", "cell": {"a": 7.171, "c": 34.773}, "sites": [["Cs", "3a", 0, 0, 0], ["Zn", "6c", 0, 0, 0.2366], ["Mn", "3b", 0, 0, 0.5], ["I", "6c", 0, 0, 0.3111], ["I", "18f", 0.0082, 0.3601, 0.2143]]}}, "notes_on_the_results": {"notes": ["The crystal's relaxation moved far from the starting structure.", "Through its 4 I, Zn shares corners with 3 Mn. Through its 6 I, Mn shares corners with 6 Zn. That count leaves out Cs.", "Occupations of the d shells' natural orbitals, out of 1 for each spin, with U = 1.7 eV on Mn: Mn, majority 1.00 × 3, 0.98 × 2 and minority 0.12 × 2, 0.03, 0.02 × 2.", "The electrons with a U may settle in several states, and this is the lowest that a search found in this cell.", "Its Fermi level lies about 0.1 eV below a gap of about 2.9 eV, with 1 hole between them for every 12 atoms.", "The crystal comes out as a metal with its U, which suits insulators: a U favours moments, and an order of charges or orbitals that would open a gap can be missed."]}, "run_times": {"relaxation_and_ground_state": ["The learned potential PET-OMat, first guess at the structure, which DFT may not use (12 atoms): 14 s on 4 vCPUs (AMD EPYC).", "r²SCAN+U+rVV10 single point, 4 runs (12 atoms, spin-polarised): from 14 s (16 k-points, light settings) to 24 s (25 k-points) on 4 vCPUs (Intel Xeon), summing to 78 s.", "r²SCAN+U+rVV10 single point, 17 runs (spin-polarised, light settings): from 9 s (12 atoms, 49 k-points) to 82 s (24 atoms, 64 k-points) on 16 vCPUs (Intel Xeon), summing to 8.2 min.", "r²SCAN+U+rVV10 search for the lowest filling of the orbitals, 2 runs (12 atoms, spin-polarised, light settings): 47 s (4 k-points) and 49 s (2×2×2 k-mesh) on 4 vCPUs (Intel Xeon).", "r²SCAN+U+rVV10 relaxation, 5 runs (spin-polarised): from 16 s (12 atoms, 81 k-points, 2 steps) to 2.7 min (48 atoms, 49 k-points, 3 steps) on 16 vCPUs (Intel Xeon), summing to 5.4 min.", "r²SCAN+U+rVV10 single point with band energies, 3 runs (12 atoms, 196 k-points, spin-polarised): from 32 s (bands at 15 k-points) to 50 s (bands at 98 k-points) on 16 vCPUs (Intel Xeon), summing to 2.0 min.", "r²SCAN+U+rVV10 single point with density of states (12 atoms, 49 k-points, 392-point k-mesh for the density of states, spin-polarised): 29 s on 16 vCPUs (Intel Xeon).", "r²SCAN+U+rVV10+SOC single point with density of states (12 atoms, 49 k-points, 392-point k-mesh for the density of states): 98 s on 16 vCPUs (Intel Xeon).", "Together these used 5.0 vCPU-hours."]}}